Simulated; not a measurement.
{"formula": "La5Ga2Ge", "space_group": "I4/mcm", "property": "Bader charges", "method": {"name": "r²SCAN, with Bader's analysis of the density", "program": "our DFT code", "known_error": "In our tests on over 100 crystals, our DFT code's and VASP's mean charges of an element differed by 0.01 e in the median, and by about 0.3 e at most, in perchlorates, where our DFT code's match a calculation with all the electrons."}, "notes": ["Sites are numbered by element in the order of the structure's list, and are given only where an element's atoms differ by 0.05 e or more.", "A Bader charge is not an oxidation state: in a salt it's usually smaller, and in an alloy it also counts how the atoms share the space.", "Our own script averages the atoms' charges, and gives any maximum of the density on a bond between two like atoms of a non-metal or metalloid to those atoms.", "Electrons between the atoms, as in an electride, count as an atom's unless the density has a maximum there.", "The remaining notes are on the crystal's structure and ground state.", "r²SCAN can give a metal moments that are too large, or that the real one lacks, and can choose the wrong order."], "values": {"mean_charges_e": {"La": 1.03, "Ga": -1.59, "Ge": -1.96}, "charges_of_unlike_sites_e": {"La1": 1.17, "La2": 0.99}, "mean_basin_volumes_Å3": {"La": 27.6, "Ga": 30.8, "Ge": 36.3}}, "structure": {"cell": {"a": 8.331, "c": 13.587}, "sites": [["La", "4c", 0, 0, 0], ["La", "16l", 0.1731, 0.6731, 0.1499], ["Ga", "8h", 0.3808, 0.8808, 0], ["Ge", "4a", 0, 0, 0.25]], "relaxed_in": "r²SCAN", "starting_structure": "a calculated one from the Alexandria database"}, "ground_state": {"method": "r²SCAN", "program": "our DFT code", "energy_above_hull_meV_per_atom": 19, "magnetic_order": "ferromagnetic"}, "run_times": {"this_property": ["Our DFT code, r²SCAN single point with Bader charges, 2 runs (16 atoms, 200 k-points, spin-polarised): 71 to 82 s each on 16 vCPUs (AMD EPYC)."]}}